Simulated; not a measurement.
{"formula": "PtGe2", "space_group": "Pnnm", "property": "lattice thermal conductivity", "of": {"temperature_K": 300}, "method": {"name": "the phonons' Boltzmann equation with three-phonon, four-phonon and isotope scattering but none by electrons, and wave-like tunnelling between branches, on forces from r²SCAN", "program": "The DFT code, phono3py 4.13 and FourPhonon 1.3, with our own scripts for the force constants", "known_error": "In our test on six metals, against the lattice's part in published calculations that have the electrons' scattering, three came within 15% and three were about 2 to 4 times too high, and four carbides and nitrides that we checked for their high values were 4 to 9 times too high."}, "notes": ["The conductivity is a mean over directions, for the perfect lattice as it is at 0 K, whether or not that survives to this temperature.", "The force constants were fitted to the forces in 156 randomly displaced supercells, without the long-range forces of Born charges, which need a gap.", "In r²SCAN the crystal has no gap, or one of under 0.1 eV. Heat that electrons carry, which is most of a good metal's, is left out, and so is their scattering of phonons. In our test, InAs, InSb and black phosphorus, whose calculated gaps are under 0.1 eV, came within 13% of their measured conductivities. Cu, TiC and θ-TaN came within 15% of the lattice's part in published calculations that have that scattering, but W was 4 times as high. Al was about 2 to 3.5 times as high as published even without it. TiN, HfN, TaC and NbC, which were checked for their high values, were 4 to 9 times as high as published lattice parts.", "The strongest bonds set the cubic forces' share, which says little of a loosely held atom.", "The carriers' medians are weighted by the heat that each mode carries, and that of the free path needn't be the product of the other two. These medians follow whichever modes still carry the heat, so more scattering can raise them.", "The carriers' speed along a direction is only its part that way, and the figures that name no direction are of the mean.", "Branches are counted from the lowest at each wavevector.", "The phonons' mesh has 2,079 wavevectors, and a listed mode's share of the heat is that of all its equivalent wavevectors together. The modes nearest Γ also stand for the longer waves that the mesh misses, so their shares, and those of the lowest frequencies, depend on the mesh.", "Tunnelling between branches is in the conductivity, and is left out of the shares of the heat and of the medians. Tunnelling isn't calculated again for any figure in grains, with one isotope or without four-phonon scattering.", "The grains' walls are taken to scatter every phonon.", "The heat capacity and the diffusivity too are the vibrations' alone.", "The supercells' electrons are smeared by 0.2 eV, which weakens any anomaly that comes from the Fermi surface.", "Wavevectors q are in the reciprocal axes of the conventional cell.", "The values leave out spin–orbit coupling."], "caution": "Some of these results are doubtful; see the notes after them.", "structure": {"cell": {"a": 5.763, "b": 6.227, "c": 2.962}, "sites": [["Pt", "2a", 0, 0, 0], ["Ge", "4g", 0.168, 0.3732, 0]], "relaxed_in": "r²SCAN", "starting_structure": "a measured one from the Crystallography Open Database"}, "values": {"conductivity_W_per_m_K": 7.0, "conductivity_by_axis_W_per_m_K": {"a": 7.9, "b": 9.0, "c": 4.0}, "isotopically_pure_conductivity_W_per_m_K": 7.0, "conductivity_in_100_nm_grains_W_per_m_K": 3.9, "lattice_thermal_diffusivity_mm2_per_s": 3.1, "isochoric_heat_capacity_MJ_per_m3_K": 2.23, "heat_carriers": {"median_free_path_nm": 70, "median_speed_km_per_s": 2.4, "median_lifetime_ps": 27, "percent_of_heat_capacity_that_carries_half_the_heat": 0.75}, "heat_carriers_along_the_best_direction": {"median_speed_km_per_s": 2.0, "median_lifetime_ps": 28, "percent_of_heat_capacity_that_carries_half_the_heat": 0.4}, "heat_carriers_along_the_worst_direction": {"median_speed_km_per_s": 1.5, "median_lifetime_ps": 12, "percent_of_heat_capacity_that_carries_half_the_heat": 1.3}, "frequency_below_which_heat_is_carried_cm-1": {"50%": 51, "90%": 108}, "percent_of_heat_by_frequency_cm-1": {"0 to 20": 14, "20 to 40": 25, "40 to 60": 23, "60 to 80": 20, "80 to 100": 6, "100 to 120": 3, "120 to 140": 3, "140 to 160": 3, "over 160": 3}, "percent_of_heat_by_branch": {"1": 16, "2": 34, "3": 29, "4": 7, "5": 3, "6": 1, "7 to 18": 9}, "modes_that_carry_the_most_heat": [{"branch": 2, "at": "q = (1/11, 1/9, 0)", "equivalent_wavevectors": 4, "frequency_cm-1": 20, "speed_km_per_s": 2.5, "lifetime_ps": 330, "percent_of_heat": 3.6}, {"branch": 3, "at": "q = (0, 1/9, 0)", "equivalent_wavevectors": 2, "frequency_cm-1": 29, "speed_km_per_s": 4.7, "lifetime_ps": 140, "percent_of_heat": 3.4}, {"branch": 3, "at": "q = (1/11, 0, 0)", "equivalent_wavevectors": 2, "frequency_cm-1": 25, "speed_km_per_s": 4.6, "lifetime_ps": 140, "percent_of_heat": 2.9}, {"branch": 3, "at": "q = (1/11, 1/9, 1/21)", "equivalent_wavevectors": 8, "frequency_cm-1": 45, "speed_km_per_s": 4.5, "lifetime_ps": 38, "percent_of_heat": 2.4}, {"branch": 3, "at": "q = (0, 1/9, 1/21)", "equivalent_wavevectors": 4, "frequency_cm-1": 34, "speed_km_per_s": 4.3, "lifetime_ps": 64, "percent_of_heat": 2.1}, {"branch": 2, "at": "q = (1/11, 1/9, 1/21)", "equivalent_wavevectors": 8, "frequency_cm-1": 24, "speed_km_per_s": 2.5, "lifetime_ps": 81, "percent_of_heat": 1.6}, {"branch": 3, "at": "q = (1/11, 1/9, 0)", "equivalent_wavevectors": 4, "frequency_cm-1": 39, "speed_km_per_s": 4.8, "lifetime_ps": 38, "percent_of_heat": 1.5}, {"branch": 1, "at": "q = (0, 0, 1/21)", "equivalent_wavevectors": 2, "frequency_cm-1": 11, "speed_km_per_s": 1.9, "lifetime_ps": 400, "percent_of_heat": 1.5}], "heat_capacity_weighted_anharmonic_linewidth_percent_of_frequency": 2.0, "cubic_forces_at_classical_thermal_displacements_percent_of_harmonic": 20, "four_phonon_percent_of_heat_carrying_phonons_scattering": 6, "tunnelling_percent_of_conductivity": 1}, "ground_state": {"method": "r²SCAN", "program": "dft", "energy_above_hull_meV_per_atom": 16, "magnetic_order": "none"}, "notes_on_the_results": {"notes": ["Its phonons live so long that scattering by electrons, which is left out, may well dominate. So the conductivity may be several times too high, and fall too fast with temperature.", "The conductivity would be 7% higher without four-phonon scattering, and 1% lower in the relaxation-time approximation.", "Our own correction for the longest sound waves, which phono3py's mesh samples poorly, gives 12% of the conductivity.", "A separate calculation of its harmonic spectrum, by frozen waves, found no imaginary mode at its own wavevectors.", "The remaining notes are on the crystal's structure and ground state.", "Learned potentials relaxed some other structures of this formula and put them higher, and DFT didn't calculate them, so one may still be lower."]}, "run_times": {"this_property": ["Drawing of randomly displaced supercells: 1 s on 4 vCPUs (AMD EPYC).", "r²SCAN single point, 148 runs: from 7 s (18 atoms, 54 k-points) to 35 s (30 atoms, 80 k-points) on 16 vCPUs (AMD EPYC), summing to 40 min.", "r²SCAN single point, 12 runs: from 24 s (18 atoms, 48 k-points) to 31 s (24 atoms, 3×3×3 k-mesh) on 4 vCPUs (AMD EPYC), summing to 5.7 min.", "phono3py and FourPhonon, phonon Boltzmann transport with three-phonon scattering and randomly sampled four-phonon processes, after a fit of force constants to given forces (6 atoms, 2,079 three-phonon q-points): 5.4 min on 16 vCPUs (Intel Xeon).", "Together these used 13 vCPU-hours."]}}